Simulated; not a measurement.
{"formula": "ZrPdSi", "space_group": "Pnma", "property": "surface energy and work function", "of": {"face": "(1 0 0)", "termination": "Zr, with Pd at 0.77 Å beneath it as cut"}, "method": {"name": "r²SCAN on a slab", "program": "our DFT code", "known_error": "In our r²SCAN tests, work functions were 0.2 eV too low on average and up to 0.7 (37 faces of 16 crystals), and five elements' mean surface energies within 21% of measurement; compounds' are untested."}, "notes": ["The surface stress is rough: in our test on one face of a metal, it went from 0.8 to 1.9 N/m with the mesh and the thickness.", "The cut breaks 20.2 Zr–Pd (2.98 to 3.14 Å), 13.5 Zr–Si (2.76 Å), 13.5 Zr–Zr (3.39 to 3.48 Å), 6.7 Pd–Pd (2.88 Å) and 6.7 Pd–Si (2.57 Å) bonds per nm², for the two new faces together.", "The slab is bare and stoichiometric. A learned potential (PET-OMat) chose its cut and starting positions, from which r²SCAN relaxed it. A reconstruction may have been missed, and no other thickness was tried."], "values": {"surface_energy_J_per_m2": 2.43, "work_function_eV": 2.68, "tensile_surface_stress_averaged_over_directions_N_per_m": 0.0, "outer_atoms_move_out_from_slab_middle_A": {"Zr": -0.24}}, "structure": {"cell": {"a": 6.637, "b": 3.898, "c": 7.614}, "sites": [["Zr", "4c", 0.026, 0.25, 0.1807], ["Pd", "4c", 0.1427, 0.25, 0.5616], ["Si", "4c", 0.2612, 0.25, 0.8774]], "relaxed_in": "r²SCAN", "starting_structure": "a calculated one from the Materials Project", "slab": {"atoms": 24, "thickness_A": 13.3, "surface_cell": {"a": 3.9, "b": 7.61, "gamma": 90.0}}}, "ground_state": {"method": "r²SCAN", "program": "our DFT code", "energy_above_hull_meV_per_atom": 0, "magnetic_order": "none"}, "repeats": [{"of": "a slab", "report": ["VASP repeated this slab, with its atoms where our DFT code left them. Its figures, with our DFT code's in brackets, are: surface energy 2.43 J/m² (2.43 J/m²); surface stress 0.0 N/m (0.0 N/m); work function 2.69 eV (2.68 eV).", "Its runs were for 2 slabs together."]}], "run_times": {"this_property": ["The learned potential PET-OMat, first guess at the structure, which DFT may not use (12 atoms): 9 s on 4 vCPUs (AMD EPYC).", "The learned potential PET-OMat, screening and relaxations of candidate slabs, 3 runs (at most 112 atoms): from 34 s (1 face) to 2.8 min (13 faces) on 16 vCPUs (AMD EPYC), summing to 4.1 min.", "Our DFT code, r²SCAN relaxation in a fixed cell, 2 runs (cell with vacuum): 33 s (24 atoms, 50 k-points, 6 steps) and 87 s (60 atoms, 20 k-points, 5 steps) on 16 vCPUs (AMD EPYC).", "Our DFT code, r²SCAN relaxation in a fixed cell (24 atoms, 60 k-points, cell with vacuum, 5 steps): 57 s on 4 vCPUs (AMD EPYC 9R45).", "Our DFT code, r²SCAN single point, 3 runs: from 22 s (12 atoms, 1,120 k-points) to 88 s (60 atoms, 48 k-points, cell with vacuum) on 16 vCPUs (AMD EPYC), summing to 2.5 min.", "Our DFT code, r²SCAN single point, 3 runs: from 67 s (12 atoms, 1,248 k-points) to 85 s (24 atoms, 126 k-points, cell with vacuum) on 4 vCPUs, summing to 3.9 min.", "Together these used 2.6 vCPU-hours.", "These runs were for 3 cuts of its faces together."]}}